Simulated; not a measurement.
{"formula": "ZnIrSbO6", "space_group": "P4_2nm", "property": "Mössbauer parameters", "of": {"nucleus": "193Ir"}, "method": {"name": "r²SCAN", "program": "dft", "known_error": "These runs use the DFT code's usual PAW data, as the ground state did."}, "notes": ["The hyperfine field rests on the calculated magnetic order, leaves out its orbital and dipolar parts, which can be as large, and isn't given as a value. It has hardly been tested at this nucleus, and may be several times off.", "Spin–orbit coupling is left out, which can move the gradients at and beside Ir and Sb. In our tests it moved some heavy elements' by next to nothing, and Bi's in Bi₂Se₃ by over half.", "The gradients are those of the magnetic state, whose order, uneven filling of the orbitals or slight distortion can give a site a gradient or an asymmetry that the structure's symmetry forbids.", "The gradient at Ir depends on how its open d shell is filled, which spin–orbit coupling, left out here, can change. In our tests on four salts of Fe with nearly degenerate d orbitals, the splittings were mostly 1.6 to 3 times too large.", "The remaining notes are on the crystal's structure and ground state.", "The magnetic orders were compared without spin–orbit coupling, which is strong on Ir, and can change which is lowest.", "r²SCAN can choose the wrong magnetic order, or give one to a crystal that really has none."], "caution": "The crystal's structure or ground state is in some doubt; see the notes after the results.", "values": {"sites": {"Ir": {"isomer_shift_mm_per_s": -0.16, "quadrupole_splitting_mm_per_s": 4.08, "Vzz_1e21_V_per_m2": 26.4, "asymmetry": 0.05, "Vzz_axis": "at right angles to c (towards a neighbouring O)", "contact_hyperfine_field_T": null}}}, "structure": {"cell": {"a": 4.602, "c": 9.385}, "sites": [["Zn", "2a", 0, 0, 0], ["Ir", "2a", 0, 0, 0.3345], ["Sb", "2a", 0, 0, 0.6676], ["O", "4c", 0.1888, 0.1888, 0.4966], ["O", "4c", 0.195, 0.195, 0.1711], ["O", "4c", 0.2034, 0.2034, 0.8286]], "relaxed_in": "r²SCAN", "starting_structure": "a calculated one from the Alexandria database"}, "ground_state": {"method": "r²SCAN", "program": "dft", "energy_above_hull_meV_per_atom": 34, "magnetic_order": "antiferromagnetic"}, "notes_on_the_results": {"notes": ["The parameters are for atoms at rest. Velocities are for the γ ray of 73 keV. The splitting has the sign of eQVzz, for the ground level's tabulated quadrupole moment Q of +751 mb (Stone, IAEA, INDC(NDS)-0833, 2021).", "At Ir the calculation gives a contact hyperfine field of size 65.5 T.", "By Löwdin's projections in the DFT code, Ir's d orbitals hold 6.72 electrons, and dxy + dx²−y² − (dxz + dyz)/2 − dz² is +0.46, with z along the axis of Vzz. These counts move charge from anions to cations, so they compare only between sites with like neighbours, and to about 0.03 electron. A positive imbalance makes Vzz more positive, but uneven p orbitals, which aren't counted, often outweigh it.", "The isomer shift is against Ir metal, from the density at the nucleus by a straight line that is fitted to the measured shifts of 7 sites. So few sites make the known error itself unsure, and five of them are complex ions, which we calculated in salts of our own choice.", "The remaining notes are on the crystal's structure and ground state.", "Without a U, the gap in r²SCAN of a compound with moments on an open d shell can be several times too narrow.", "By the formula's charges, its Ir has four 5d electrons, and in an octahedron spin–orbit coupling usually leaves such an ion with no moment (J = 0). So the real crystal may well have no moments on Ir, and no order of them. In our tests K₂OsBr₆ and Ba₂YIrO₆ kept their moments even with the coupling, though both are really non-magnetic (Warzanowski et al., doi:10.1103/PhysRevB.108.125120, 2023; and Hammerath et al., arXiv:1707.06027, 2017)."]}, "run_times": {"this_property": ["r²SCAN single point with electric field gradients (36 atoms, 100 k-points, spin-polarised): 86 s on 4 vCPUs (Intel Xeon).", "r²SCAN single point (36 atoms, 100 k-points, spin-polarised): 38 s on 16 vCPUs (AMD EPYC).", "Together these used 16 vCPU-minutes."]}}